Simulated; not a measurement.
{"formula": "K3Er(SO4)3", "space_group": "Pc", "property": "relaxed structure and formation energy", "method": {"name": "r²SCAN", "program": "our DFT code", "known_error": "On compounds of trivalent lanthanides with 4f in the core in our tests, it missed measured volumes by 1.5% and five formation enthalpies by 0.1 eV per atom on average. Its competing phases and elements may have used any of our builds. Put on one zero, their energies agreed within 0.13 meV per atom in nine of ten, but about one magnetic run in fifty ended in another state."}, "notes": ["The hull is built from a list of measured and predicted phases of these elements, in the same method. Most of those were relaxed by a learned potential and then loosely by DFT, which in a few left the potential's cell as it was.", "A label such as K1 counts that element's sites, in the structure's order.", "Our list of phases has no other structure of this formula, so none was compared.", "Er is calculated as trivalent, with its 4f electrons held in the core, so their moment and levels are left out. Its PAW file is pslibrary's, regenerated with an added f projector that was set by agreement with VASP.", "Holding 4f in the core leaves false steps in formation energy from one lanthanide to the next. In our tests against measurement, and relative to La₂O₃, the sesquioxides in plain r²SCAN are bound too weakly by 0.4 eV for each Pr, 0.25 for Nd and 0.1 for Sm, and too strongly by up to 0.1 for Tb to Er and 0.2 for Tm. Gd's and Lu's, with 4f in the valence, are 0.15 and 0.2 too weak on that scale. The steps are smaller in alloys. The energy above the hull mostly cancels these steps. A frozen 4f shell overstates the lanthanides' contraction. In our r²SCAN tests against measured cells, insulators' volumes were typically 2% too large with Pr or Nd and 1 to 2% too small with Dy to Tm, against 0.5% too large with Y, La or Lu.", "The gap in r²SCAN is usually too narrow, but the 4f levels that are left out, above all Pr's and Tb's, can really lie inside a wide gap, and make the real one narrower still."], "values": {"formation_energy_eV_per_atom": -2.199, "energy_above_hull_meV_per_atom": 0, "band_gap_eV": 6.14, "gap_is_direct": true, "least_direct_gap_eV": 6.14, "density_g_per_cm3": 3.37, "volume_Å3_per_atom": 14.86, "magnetic_order_without_4f_moments": "none", "dimensions_of_bonding": 3, "is_polar": true, "nearest_neighbours_Å": {"S–O": 1.46, "Er–O": 2.2, "K–O": 2.6}, "neighbours": {"K1 and K6": "9 O at 2.60 to 3.32 Å [1 more O at 3.71 to 3.82 Å]", "K2": "7 O at 2.62 to 3.03 Å [1 more O at 3.43 Å]", "K3": "7 O at 2.69 to 2.94 Å [1 more O at 3.31 Å]", "K4": "9 O (8 at 2.73 to 3.09 and 1 at 3.47 Å) [1 more O at 3.76 Å]", "K5": "8 O at 2.70 to 3.13 Å [2 more O at 3.39 to 3.44 Å]", "Er1 and Er2": "8 O at 2.20 to 2.58 Å", "S1, S2, S3, S4, S5 and S6": "4 O at 1.46 to 1.50 Å", "O1, O2, O11, O13, O14 and O22": "1 S at 1.49 to 1.50 Å, 1 Er at 2.23 to 2.39 Å and 1 K at 2.60 to 2.90 Å", "O3 and O17": "1 S at 1.49 to 1.50 Å, 1 Er at 2.40 to 2.41 Å and 2 K (1 at 2.69 to 2.72 and 1 at 3.29 to 3.32 Å)", "O4, O7, O19 and O20": "1 S at 1.48 to 1.50 Å, 1 Er at 2.25 to 2.45 Å and 2 K at 2.77 to 3.13 Å", "O5, O8, O10, O16, O18 and O21": "1 S at 1.46 to 1.47 Å and 3 K at 2.69 to 3.08 Å", "O6": "1 S at 1.49 Å, 1 Er at 2.20 Å and 1 K at 3.30 Å", "O9": "1 S at 1.46 Å and 4 K (3 at 2.80 to 2.89 and 1 at 3.47 Å)", "O12 and O15": "1 S at 1.49 to 1.50 Å, 1 Er at 2.40 to 2.58 Å and 2 K at 2.71 to 3.09 Å", "O23": "1 S at 1.46 Å and 3 K (1 at 2.62, 1 at 2.75 and 1 at 3.17 Å)", "O24": "1 S at 1.48 Å, 1 Er at 2.31 Å and 1 K at 2.92 Å"}, "shortest_distances_of_other_pairs_Å": {"K–S": 3.33, "K–K": 3.77}, "lowest_mixture_of_other_formulas": [{"formula": "KEr(SO4)2", "space_group": "P2_1/c", "share_of_atoms": 0.632, "formation_energy_eV_per_atom": -2.285, "structure_is_from": "the Materials Project"}, {"formula": "K2SO4", "space_group": "Pnma", "share_of_atoms": 0.368, "formation_energy_eV_per_atom": -2.047, "structure_is_from": "the Materials Project"}], "energy_above_that_mixture_meV_per_atom": -2}, "measured": ["Measured: volume 15.02 Å³/atom (diffraction)."], "structure": {"cell": {"a": 9.19, "b": 14.648, "c": 8.982, "beta": 110.94}, "sites": [["K", "2a", 0, 0.013, 0], ["K", "2a", 0.1123, 0.4445, 0.2179], ["K", "2a", 0.1656, 0.2634, 0.9271], ["K", "2a", 0.5171, 0.487, 0.0128], ["K", "2a", 0.6176, 0.0758, 0.1751], ["K", "2a", 0.6412, 0.2634, 0.8881], ["Er", "2a", 0.3386, 0.1449, 0.4318], ["Er", "2a", 0.8469, 0.3256, 0.4729], ["S", "2a", 0.0043, 0.1936, 0.2551], ["S", "2a", 0.2624, 0.3461, 0.6301], ["S", "2a", 0.3539, 0.0456, 0.8057], ["S", "2a", 0.5062, 0.3101, 0.2686], ["S", "2a", 0.7618, 0.1552, 0.6136], ["S", "2a", 0.8363, 0.4479, 0.8189], ["O", "2a", 0.0718, 0.1436, 0.4087], ["O", "2a", 0.1015, 0.3201, 0.6206], ["O", "2a", 0.138, 0.202, 0.1978], ["O", "2a", 0.2124, -0.0028, 0.8087], ["O", "2a", 0.2566, 0.4301, 0.5405], ["O", "2a", 0.3271, 0.2705, 0.5614], ["O", "2a", 0.3398, 0.0571, 0.6375], ["O", "2a", 0.3573, 0.3565, 0.7998], ["O", "2a", 0.3788, 0.3714, 0.1816], ["O", "2a", 0.3805, 0.1323, 0.8907], ["O", "2a", 0.4455, 0.2159, 0.2705], ["O", "2a", 0.4844, 0.0198, 0.3837], ["O", "2a", 0.5866, 0.3423, 0.4359], ["O", "2a", 0.5986, 0.156, 0.6086], ["O", "2a", 0.6297, 0.3071, 0.1978], ["O", "2a", 0.6739, 0.4371, 0.8074], ["O", "2a", 0.7687, 0.1674, 0.4511], ["O", "2a", 0.8375, 0.07, 0.6866], ["O", "2a", 0.8442, 0.237, 0.7037], ["O", "2a", 0.8485, 0.4348, 0.6586], ["O", "2a", 0.8748, 0.1448, 0.1376], ["O", "2a", 0.8874, 0.4559, 0.3653], ["O", "2a", 0.9404, 0.3847, 0.9345], ["O", "2a", 0.9541, 0.2854, 0.2848]], "relaxed_in": "r²SCAN", "before_relaxation": {"source": "a calculated one from the Materials Project", "space_group": "Pc", "cell": {"a": 9.32, "b": 14.819, "c": 9.13, "beta": 110.64}, "sites": [["K", "2a", 0, 0.0112, 0], ["K", "2a", 0.1109, 0.4411, 0.2135], ["K", "2a", 0.1612, 0.2616, 0.9213], ["K", "2a", 0.5136, 0.4884, 0.0093], ["K", "2a", 0.6163, 0.076, 0.177], ["K", "2a", 0.6393, 0.2633, 0.8878], ["Er", "2a", 0.3371, 0.1466, 0.4337], ["Er", "2a", 0.8469, 0.3263, 0.4717], ["S", "2a", 0.0029, 0.1924, 0.2526], ["S", "2a", 0.2591, 0.3489, 0.6257], ["S", "2a", 0.3506, 0.0476, 0.8061], ["S", "2a", 0.505, 0.3094, 0.2633], ["S", "2a", 0.7596, 0.1553, 0.6135], ["S", "2a", 0.8342, 0.4481, 0.8157], ["O", "2a", 0.0719, 0.1429, 0.4048], ["O", "2a", 0.0994, 0.3228, 0.6172], ["O", "2a", 0.1352, 0.2018, 0.1948], ["O", "2a", 0.2081, 0.0031, 0.8109], ["O", "2a", 0.2528, 0.4323, 0.5361], ["O", "2a", 0.3232, 0.2733, 0.5574], ["O", "2a", 0.3347, 0.0618, 0.6392], ["O", "2a", 0.3534, 0.3594, 0.793], ["O", "2a", 0.378, 0.3697, 0.1763], ["O", "2a", 0.3863, 0.1328, 0.8941], ["O", "2a", 0.4438, 0.2169, 0.2748], ["O", "2a", 0.4758, 0.0213, 0.3772], ["O", "2a", 0.5885, 0.3451, 0.4262], ["O", "2a", 0.597, 0.1568, 0.608], ["O", "2a", 0.6239, 0.3027, 0.1889], ["O", "2a", 0.6732, 0.4375, 0.805], ["O", "2a", 0.7681, 0.1672, 0.4528], ["O", "2a", 0.8327, 0.0701, 0.6865], ["O", "2a", 0.8422, 0.2365, 0.7026], ["O", "2a", 0.8466, 0.4339, 0.6569], ["O", "2a", 0.8751, 0.1431, 0.1373], ["O", "2a", 0.8845, 0.4557, 0.3601], ["O", "2a", 0.938, 0.3857, 0.9306], ["O", "2a", 0.9508, 0.2831, 0.2832]]}}, "notes_on_the_results": {"notes": ["DFT reaches this structure both by itself and after a learned potential has taken the relaxation's first steps. No distortion of lower symmetry was looked for, except any that an order of spins or orbitals brings, so the crystal may be unstable against one.", "Through its 8 O, each Er shares edges with 2 S, and corners with 4 S. Through their 4 O, S1 and S3 to S5 each share an edge with 1 Er, and a corner with 1 Er. Through their 4 O, S2 and S6 each share corners with 2 Er. That count leaves out K.", "The formation energy is relative to bcc K, hcp Er (taken without spin, though weak 5d moments would lower that metal by about 20 meV per atom in r²SCAN with 4f frozen), orthorhombic S₈ and O₂ molecules.", "The relaxed crystal is itself among the listed phases, one from the Materials Project, and the Materials Project or the COD lists a sample in its space group.", "No moments survive from a start with parallel spins.", "The band gap is direct, at Γ."]}, "run_times": {"relaxation_and_ground_state": ["The learned potential PET-OMat, first guess at the structure, which DFT may not use (76 atoms): 36 s on 4 vCPUs (AMD EPYC).", "Our DFT code, r²SCAN single point, 3 runs (76 atoms): from 48 s to 57 s (both of those: 12 k-points, spin-polarised) on 16 vCPUs (AMD EPYC), summing to 2.6 min.", "Our DFT code, r²SCAN relaxation, 2 runs (76 atoms): 43 s (8 k-points, 6 steps) and 57 s (12 k-points, 8 steps) on 16 vCPUs (AMD EPYC).", "Our DFT code, r²SCAN single point with band energies, 2 runs (76 atoms, 12 k-points): 29 s (bands at 5 k-points) and 66 s (bands at 34 k-points) on 16 vCPUs (AMD EPYC).", "Together these used 96 vCPU-minutes."]}}